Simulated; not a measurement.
{"formula": "Fe3Rh2Pt", "space_group": "P4/mmm", "property": "band gap", "method": {"name": "HSE06, without phonons or spin–orbit coupling", "program": "dft", "known_error": "In our tests HSE06 closed several narrow gaps, of up to 0.3 eV, and an optical one of 0.75 eV. A zero can also be false where the real crystal has a lower symmetry."}, "notes": ["The remaining notes are on the crystal's structure and ground state.", "r²SCAN puts the magnetic metals Cr, Fe and Co too low in energy beside many of their compounds, so one that has been made can seem unstable, most of all where that element is among its competing phases.", "r²SCAN can give a metal moments that are too large, or that the real one lacks, and can choose the wrong order."], "caution": "The crystal's structure or ground state is in some doubt; see the notes after the results.", "structure": {"cell": {"a": 2.816, "c": 10.162}, "sites": [["Fe", "1a", 0, 0, 0], ["Fe", "2g", 0, 0, 0.3248], ["Rh", "2h", 0.5, 0.5, 0.1641], ["Pt", "1d", 0.5, 0.5, 0.5]], "relaxed_in": "r²SCAN", "starting_structure": "a calculated one from the Alexandria database"}, "values": {"band_gap_eV": 0.0}, "ground_state": {"method": "r²SCAN", "program": "dft", "energy_above_hull_meV_per_atom": 39, "band_gap_eV": 0.0, "band_gap_with_spin_orbit_eV": 0.0, "magnetic_order": "antiferromagnetic"}, "notes_on_the_results": {"notes": ["The remaining notes are on the crystal's structure and ground state.", "Against the structure on which the magnetic orders were first compared, the lowest one's relaxation strains the crystal by up to 1.7% and shifts atoms by up to 0.05 Å."]}, "run_times": {"this_property": ["HSE06 single point with band energies (12 atoms, 147 k-points, bands at 7 k-points, spin-polarised): 94 s on 16 vCPUs (AMD EPYC).", "HSE06 single point (12 atoms, 147 k-points, spin-polarised): 56 s on 16 vCPUs (AMD EPYC).", "Together these used 40 vCPU-minutes."]}}